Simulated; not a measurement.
{"material": "amorphous Hf₅₄Ta₂₈La₁₈ oxide", "family": "amorphous high-κ oxides", "design": {"base": "Hf", "second": "La", "second_percent": 18, "third": "Ta", "third_percent": 28, "fourth": null, "fourth_percent": 0, "nitrogen": 0}, "nominal_atomic_percent": {"Hf": 17.7, "La": 5.9, "O": 67.21, "Ta": 9.18}, "method": "One cell of this glass, which learned potentials quenched from the melt and DFT then relaxed. One cell's values scatter about the glass's. Springs kept the hot anions from pairing. So fast a quench leaves more disorder than a real glass has, and the composition may really crystallise or unmix. VASP then calculated the cells in r²SCAN+rVV10 at one k-point, without spin. A cell counts as relaxed if no force is over 0.15 eV/Å. A learned potential proposes how the ions follow a strain or a field, and directions in which it slides are pinned. That can leave one cell's modulus a fifth too high. The moduli are Voigt's averages, an upper bound. Neighbours are counted within 1.32 times the cation's usual distance to its three nearest anions, and their means are over the cations. The mean bond length averages each kind of bond's median. The formation energy is from the elements' crystals and molecules, whose runs had their own cutoff and k-meshes, with no correction. The electrons' responses are plain r²SCAN's. The spectrum is of independent electrons on a finer mesh, with the empty bands raised by HSE06's shift. Tauc's line is fitted where α is 30,000 to 200,000 per cm, and no gap is given where it ends well below the cells' lowest transitions. The index is at 633 nm, from ε∞ in a finite field, with that spectrum's dispersion.", "check_against_measurements": {"summary": "Against measurements on dense films and bulk glasses of oxides and oxynitrides, this method's mean error, and its root-mean-square error in a change, were: density 1% low and 5% (45 cases); Young's modulus 18% low and 21% (29 cases); index 1% high and 3% (34 cases); dielectric constant κ 3% low and 37% (76 cases); Tauc gap 13% low and 23% (31 cases, and 1 with no value). Over amorphous materials of all sorts, they were 1% high and 2% for 50 bond lengths, and 1% high and 13% for 53 coordination numbers. No formation energy or thermal conductivity was compared.", "properties": {"density": {"bar": "met", "least_change_taken_as_resolved": "12%"}, "Young's modulus": {"bar": "missed, with an error in a change of 21% (23% among films), against a bar of 11% and 64% for predicting no change", "least_change_taken_as_resolved": "26%"}, "refractive index": {"bar": "missed, with an error in a change of 4.1% among films, against a bar of 3.5% and 19% for predicting no change", "least_change_taken_as_resolved": "7%"}, "dielectric constant κ": {"bar": "missed, with an error in a change of 37% (45% among films), against a bar of 15% and 90% for predicting no change", "least_change_taken_as_resolved": "57%"}, "Tauc gap": {"bar": "missed, with an error in a change of 23%, against a bar of 9% and 39% for predicting no change", "least_change_taken_as_resolved": "26%"}, "mean bond length": {"bar": "missed, with an error in a change of 2.7% among films, against a bar of 2% and 22% for predicting no change", "least_change_taken_as_resolved": "4%"}, "mean coordination number": {"bar": "missed, with an error in a change of 13% (15% among films), against a bar of 10% and 69% for predicting no change", "least_change_taken_as_resolved": "17%"}}}, "atoms_in_the_cell": {"Hf": 18, "La": 6, "O": 70, "Ta": 10}, "density_g_per_cm3": 8.479, "youngs_modulus_gpa": 122.393, "mean_coordination": 6.324, "mean_bond_length_angstrom": 2.176, "formation_energy_ev_per_atom": -3.536, "bulk_modulus_gpa": 117.538, "shear_modulus_gpa": 46.136, "failures": [], "structure_from_the_learned_potential": {"cubic_cell_side_angstrom": 11.122, "positions_angstrom": {"Hf": [[10.349, 4.483, 6.536], [2.986, 3.227, 0.501], [7.931, 10.029, 10.061], [6.257, 2.21, 1.693], [5.637, 9.08, 7.255], [9.103, 7.321, 8.414], [3.878, 8.274, 4.153], [7.407, 6.376, 10.943], [7.842, 0.349, 7.228], [8.531, 4.686, 3.41], [5.243, 5.311, 3.332], [6.903, 0.216, 4.077], [0.808, 2.129, 2.778], [0.451, 2.604, 8.982], [3.941, 6.303, 0.727], [6.966, 6.376, 6.043], [9.29, 1.157, 1.052], [0.11, 9.981, 8.165]], "La": [[4.589, 1.406, 9.13], [1.274, 5.884, 3.111], [9.855, 7.936, 4.888], [4.501, 5.244, 8.498], [7.843, 3.25, 9.291], [0.012, 9.13, 1.246]], "O": [[4.223, 3.01, 6.966], [6.464, 4.712, 7.128], [0.35, 5.58, 7.997], [2.954, 1.575, 5.086], [5.536, 5.883, 10.549], [8.235, 6.511, 4.154], [4.301, 4.148, 4.737], [0.301, 4.52, 10.293], [2.326, 2.437, 9.885], [3.49, 6.708, 2.881], [4.159, 9.543, 5.849], [11.119, 8.076, 7.161], [6.575, 9.8, 0.496], [10.168, 5.373, 2.269], [6.068, 2.009, 4.544], [2.283, 7.689, 5.296], [6.531, 10.41, 8.503], [9.657, 10.511, 6.798], [9.583, 9.316, 9.037], [6.558, 10.485, 5.935], [9.459, 3.864, 4.875], [5.299, 0.535, 2.58], [1.357, 9.437, 9.704], [2.313, 7.023, 8.606], [0.113, 7.822, 3.062], [0.209, 1.622, 4.6], [5.861, 6.732, 1.778], [8.558, 4.674, 0.361], [1.166, 3.732, 1.493], [7.354, 9.439, 3.411], [3.981, 11.003, 11.05], [6.746, 4.059, 2.381], [2.732, 5.255, 6.561], [1.168, 3.146, 7.001], [5.463, 7.053, 4.595], [8.538, 0.935, 5.208], [7.743, 8.135, 6.885], [10.199, 2.448, 10.777], [7.507, 1.96, 0.215], [3.143, 0.404, 7.498], [4.031, 4.504, 1.834], [8.159, 7.683, 1.217], [2.871, 10.292, 3.769], [1.64, 3.724, 4.165], [5.555, 3.346, 9.315], [3.001, 5.012, 10.504], [5.408, 7.108, 7.253], [1.673, 6.793, 0.57], [4.059, 8.067, 11.007], [0.001, 0.576, 1.831], [7.895, 1.092, 2.551], [0.946, 10.531, 6.111], [2.288, 9.712, 1.164], [10.61, 7.167, 10.05], [8.41, 0.723, 9.115], [2.621, 1.484, 1.994], [0.28, 0.745, 8.643], [10.129, 10.095, 3.859], [9.251, 10.407, 0.432], [4.728, 9.141, 2.484], [8.267, 5.695, 9.239], [6.744, 4.658, 4.73], [9.844, 3.195, 7.976], [6.822, 2.072, 7.155], [7.568, 8.017, 9.692], [4.72, 2.29, 0.45], [9.925, 2.873, 2.217], [9.001, 5.986, 6.738], [4.151, 9.416, 8.665], [0.298, 5.949, 5.415]], "Ta": [[1.499, 6.746, 6.782], [5.843, 3.267, 5.922], [10.306, 0.199, 5.152], [3.548, 10.87, 2.033], [10.324, 4.153, 0.762], [1.085, 6.259, 9.936], [6.638, 8.618, 1.909], [2.781, 10.993, 5.818], [3.193, 9.477, 10.249], [2.606, 3.428, 5.746]]}}, "structure_relaxed_by_dft": {"cubic_cell_side_angstrom": 11.096, "positions_angstrom": {"Hf": [[10.33, 4.465, 6.519], [2.984, 3.21, 0.512], [7.913, 10.001, 10.046], [6.251, 2.189, 1.711], [5.622, 9.06, 7.246], [9.093, 7.3, 8.396], [3.876, 8.269, 4.131], [7.38, 6.363, 10.922], [7.825, 0.348, 7.221], [8.512, 4.654, 3.386], [5.228, 5.305, 3.322], [6.891, 0.213, 4.083], [0.809, 2.138, 2.784], [0.45, 2.594, 8.974], [3.926, 6.293, 0.711], [6.96, 6.36, 6.027], [9.281, 1.143, 1.067], [0.105, 9.948, 8.14]], "La": [[4.593, 1.379, 9.108], [1.285, 5.879, 3.103], [9.823, 7.92, 4.875], [4.481, 5.221, 8.462], [7.827, 3.245, 9.282], [11.092, 9.067, 1.204]], "O": [[4.208, 2.995, 6.948], [6.46, 4.696, 7.109], [0.345, 5.582, 7.989], [2.948, 1.569, 5.046], [5.509, 5.875, 10.505], [8.215, 6.483, 4.136], [4.285, 4.139, 4.726], [0.301, 4.513, 10.263], [2.333, 2.433, 9.858], [3.494, 6.707, 2.868], [4.142, 9.513, 5.84], [11.082, 8.047, 7.15], [6.57, 9.795, 0.52], [10.153, 5.361, 2.267], [6.072, 2.03, 4.486], [2.268, 7.686, 5.269], [6.521, 10.384, 8.499], [9.627, 10.475, 6.787], [9.554, 9.294, 9.016], [6.522, 10.465, 5.932], [9.412, 3.843, 4.881], [5.292, 0.516, 2.595], [1.331, 9.395, 9.691], [2.324, 7.021, 8.571], [0.11, 7.8, 3.05], [0.219, 1.617, 4.605], [5.859, 6.708, 1.757], [8.529, 4.672, 0.363], [1.157, 3.726, 1.481], [7.339, 9.402, 3.433], [3.99, 10.974, 11.043], [6.717, 4.053, 2.364], [2.718, 5.237, 6.542], [1.16, 3.144, 6.992], [5.464, 7.048, 4.57], [8.509, 0.941, 5.214], [7.72, 8.121, 6.873], [10.184, 2.44, 10.757], [7.501, 1.948, 0.23], [3.12, 0.421, 7.465], [3.997, 4.506, 1.824], [8.16, 7.663, 1.219], [2.865, 10.264, 3.752], [1.62, 3.721, 4.152], [5.532, 3.333, 9.299], [2.969, 5.012, 10.465], [5.389, 7.088, 7.228], [1.672, 6.799, 0.575], [4.079, 8.062, 10.975], [0.018, 0.583, 1.826], [7.892, 1.076, 2.559], [0.929, 10.49, 6.094], [2.282, 9.687, 1.146], [10.582, 7.156, 10.057], [8.39, 0.73, 9.1], [2.619, 1.496, 1.987], [0.276, 0.737, 8.627], [10.07, 10.077, 3.837], [9.237, 10.373, 0.434], [4.716, 9.113, 2.457], [8.246, 5.681, 9.211], [6.725, 4.646, 4.711], [9.821, 3.19, 7.963], [6.799, 2.068, 7.139], [7.545, 7.997, 9.676], [4.717, 2.277, 0.464], [9.889, 2.871, 2.226], [8.991, 5.983, 6.709], [4.136, 9.431, 8.644], [0.301, 5.928, 5.398]], "Ta": [[1.505, 6.741, 6.752], [5.838, 3.259, 5.902], [10.277, 0.195, 5.142], [3.552, 10.854, 2.011], [10.303, 4.147, 0.755], [1.093, 6.245, 9.902], [6.631, 8.591, 1.918], [2.764, 10.954, 5.787], [3.17, 9.455, 10.236], [2.604, 3.408, 5.729]]}}, "run_times": ["melt and quench on the learned potential PET-MAD-S 1.6 (with VASP's single points, to correct its pressure), 6 runs (97 to 104 atoms): 7,026 to 10,191 s each on 4 vCPUs (AMD EPYC, Intel Xeon).", "r²SCAN+rVV10 relaxation in VASP, 6 runs (97 to 104 atoms): 669 to 2,925 s each on 16 vCPUs (AMD EPYC, Intel Xeon).", "r²SCAN response to a field in VASP, 4 runs (97 to 104 atoms): 3,132 to 4,641 s each on 16 vCPUs (AMD EPYC).", "r²SCAN+rVV10 force constants in VASP, 4 runs (97 to 104 atoms): 1,076 to 1,495 s each on 16 vCPUs (AMD EPYC, Intel Xeon).", "r²SCAN+rVV10 elastic constants in VASP, 6 runs (97 to 104 atoms): 1,672 to 3,074 s each on 16 vCPUs (AMD EPYC).", "HSE06 levels in VASP, 4 runs (97 to 104 atoms): 439 to 630 s each on 16 vCPUs (AMD EPYC, Intel Xeon).", "r²SCAN optical spectrum in VASP, 4 runs (97 to 104 atoms): 1,072 to 1,415 s each on 16 vCPUs (AMD EPYC)."]}